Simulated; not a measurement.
{"film": "amorphous Ga₂O₃", "defect": "one H in an oxygen vacancy", "series": "Single H atoms in oxygen vacancies in amorphous Ga₂O₃, from site to site", "method": "Plane-wave PAW DFT in our DFT code, at the one k-point (¼, ¼, ¼) and at the film's own fixed lattice. r²SCAN found the structures, with the middle of a smooth cutoff at 330 eV in the searches and then at 540 eV. HSE06, DD-PBE0 and HISS are single points at those structures, at 510 eV. DD-PBE0 has 1/ε∞ = 0.307 of exact exchange, by the film's calculated ε∞, and HISS is a double range-separated hybrid. An even number of electrons was relaxed without spin, and then tested for a lower magnetic state in r²SCAN, but in the hybrids only at saddles with a narrow gap. \"HSE06, relaxed\" is no single point, but has each structure converged again in HSE06. At each charge DFT relaxed starting structures about the site, and for a full shell that stayed there a learned potential proposed more. The lowest form at the site was taken, which needn't be the lowest in the cell. Where hops were searched, it then settled, step by step, into any lower minimum that it reaches with its electrons kept, either over less than 0.2 eV or, if that minimum is no hop away, by a way no higher than its lowest hop. Values are for the settled form unless they say otherwise. Only forms with the H on metal were searched, and a hydroxyl beside trapped electrons may lie lower. Further electrons count as the defect's if a metal within 4.2 Å of the H has a good share of them, so their trap may be a new bond beside it. Some starts at −1 moved metals or an O by 1 to 3 Å to make room for one, and how fast such a form arises is unknown. The learned potential followed up only the first round of those starts, and only where that gave a new or lower form. A formation energy has the Fermi level at the conduction edge, counts O from ½O₂ and H from ½H₂ at rest, and has Kumagai and Oba's correction for a charge's images. A level (q/q′) is the Fermi level at which those charges tie. Levels are counted from the same method's conduction edge in the perfect cell, with its atoms at rest, so a negative one is in the gap and a positive one in the band. That edge is at Γ, from a 2×2×2 mesh. Electrons that spread over more than a quarter of the atoms are the band's, and give no value. Atoms' shares and charges, lengths and harmonic wavenumbers are r²SCAN's. A free energy adds the ideal gas and three modes for each atom that comes or goes, and no other change in the film's vibrations or edges. To see whether the glass itself had relaxed, each full shell's form was undone, with any missing O put back in the best of up to 25 holes. A form one hop away wasn't, and may include such a gain. It's the end of one of the lowest few hops, and others may end lower. In, Ga and Zn count as bonded to O within 2.65, 2.35 and 2.5 Å, and to H within 2.45, 2.2 and 2.25. A bond to O is broken or made if it passes that by 0.15 Å on both sides. Coordinates are in Å from the O, the vacant site, the H or the middle of two H.", "film's_making": "The film is modelled by 8 cubic, periodic and stoichiometric cells of 180 atoms, with no surface and no hydrogen of their own. A learned potential cooled each from a melt, at 10 K/ps from 1,900 to 700 K, at no pressure. r²SCAN relaxed the cells to zero pressure, though a cube keeps a shear stress of about 1 GPa, and aged them: it put a vacancy (neutral, and +2) or a proton at each O, or a hydride beside each metal atom, relaxed, undid that and relaxed again, and kept any form that was over 0.04 eV lower with no O–O or metal–metal bond. A wider search can still find lower ones. A sputtered or ALD film isn't made so, and its structure may differ.", "known_errors": "At 34 sites r²SCAN's search was repeated with twice the effort and another seed. Of their 60 forms, 49 kept their energy within 0.05 eV. Seven came out lower, by up to 0.4 eV (about 30% of r²SCAN's gap), and four higher, by up to 0.75. Forms in five compositions were relaxed again in cells eight times as large, in r²SCAN at the lower cutoff and with no new search. Some bare vacancies then gave their electrons to the band, and fell by 0.4 to 1.5 eV (30% of r²SCAN's gap or more), so the small cell can hold forms that a film wouldn't. They were all three neutral ones whose filled level lay within 0.3 eV of the conduction edge, three of 13 from there to 0.7, and seven of nine at +1 within 0.6, but none of 13 deeper forms. With electrons kept at the defect, 39 levels moved by 0.05 eV (root mean square; 4% of that gap), and 81 formation energies by 0.06, but 20 others, in which more than five atoms move over 0.5 Å, by 0.18 (15%). At the same structures, 16 r²SCAN levels differed in VASP by 0.04 eV, and 40 formation energies by 0.07 (root mean squares; 3 and 5% of the gap). From each method's conduction edge, 29 levels lay on average 0.57 eV higher in r²SCAN than in the RPA with G₀W₀'s edge, and 0.40 higher in HSE06 (19 and 14% of G₀W₀'s gap). DD-PBE0's and HISS's differed from the RPA's by 2 and 5% of it (root mean squares), though their gaps are 17% wider. Those tests were made before starts that rearrange the film were added at −1. With about twice the starts, that form's energy then stayed within 0.05 eV at 11 of 16 sites, fell at two, by up to 0.7 eV (about half of r²SCAN's gap), and rose at three, by up to 0.5. In cells eight times as large, 20 forms with two electrons trapped beside one H were relaxed again too. Five of the nine whose filled level lay over r²SCAN's conduction edge or within 0.3 eV of it gave them to the band, but none of 11 deeper ones. With their electrons kept, their levels moved by 0.05 eV (root mean square; 3% of r²SCAN's gap). ", "lab_check": "We found no measured thermodynamic level or formation energy of this defect in an amorphous film, so those and their trends with composition are unchecked. In crystalline ZnO, r²SCAN makes H on an O site a shallow donor, as is observed. Five of hydrogen's harmonic wavenumbers in crystalline ZnO and In₂O₃ were 5.3% from measured ones in r²SCAN (root mean square, with the stretches' anharmonicity taken out), which just misses our bar of 5%. This defect's two were 8% low and 5% high. HSE06's gap of amorphous InGaZnO₄ is 21% under measured ones, and DD-PBE0's and HISS's are 8 to 9% over.", "cell": {"atoms": "Ga72 O108", "side_Å": 12.74, "film's_density_g/cm³": 5.26}, "site": "cell 3, site 104 (Ga3), an O that was chosen at random, apart from its cell's others", "that_O_in_the_perfect_film": {"its_metals_(and_how_many_O_each_has)": "Ga at 1.81 Å (5 O), Ga at 1.87 Å (5 O), Ga at 1.92 Å (5 O)", "Bader_charge_e": -1.32, "electron's_potential_energy_over_the_mean_at_O_eV": -0.03, "atoms_within_3.5_Å_xyz": "O 0.00 0.00 0.00; Ga -0.40 -1.18 -1.32; Ga 1.57 -0.63 0.78; Ga -0.98 1.34 0.96; O 0.67 0.11 2.40; O 1.43 -1.98 -0.67; O 0.59 2.52 0.52; O -1.97 -0.17 1.84; O -2.01 -0.34 -2.01; Ga -0.67 -1.28 2.49; O -2.21 1.84 -0.37; O 0.10 1.47 -2.66; Ga 0.52 2.73 -1.37; O 3.09 0.30 0.32; O 0.58 -1.09 -2.96; O -0.45 -2.88 1.54; O -1.30 -2.81 -1.23"}, "cell's_gap_eV": {"r²SCAN": 2.41, "HSE06": 3.58, "DD-PBE0": 4.88, "HISS": 4.64, "HSE06, relaxed": 3.61}, "calculated_static_permittivity_in_the_correction": 11.1, "charges": [{"charge": "+1", "starting_structures": "28", "hydrogen_is": "H on metal", "hydrogen": [{"nearest_O_Å": 2.445, "its_metals": "Ga at 1.62 Å (4 O), Ga at 2.04 Å (4 O), Ga at 2.18 Å (4 O)", "Bader_charge_e": -0.49}], "from_the_chosen_site_Å": 0.19, "film's_change": {"furthest_move": "O by 0.22 Å"}, "atoms_within_3.5_Å_xyz": "H 0.00 0.00 0.00; Ga -0.27 -1.10 -1.15; Ga -0.88 1.44 1.14; Ga 1.83 -0.68 0.97; O 0.76 0.12 2.32; O 1.53 -1.86 -0.45; O 0.74 2.42 0.59; O -1.79 -0.15 1.87; O -1.86 -0.30 -1.90; O -2.03 1.85 -0.26; O 0.25 1.46 -2.51; Ga -0.58 -1.33 2.58; O 0.70 -1.06 -2.81; Ga 0.67 2.77 -1.29; O -1.13 -2.75 -1.09; O 3.24 0.33 0.42; Ga -3.24 0.39 -0.74; O -0.28 -2.92 1.67", "H's_wavenumbers_cm⁻¹": [1704, 947, 662], "formation_energy_eV": {"r²SCAN": 4.31, "HSE06": 4.45, "DD-PBE0": 5.08, "HISS": 5.2, "HSE06, relaxed": 4.47}, "of_which_the_images'_correction_in_r²SCAN_eV": 0.13, "to_add_for_a_free_energy_eV": {"for its O, against 0.2 bar of O₂": {"100 °C": -0.41}, "for its H, against 0.05 bar of H₂": {"100 °C": 0.32}, "note": "Those two gases can't be in equilibrium together. In H₂, water sets a far lower potential for O, which wasn't calculated."}}, {"charge": "0", "starting_structures": "12, of which 7 gave electrons to the conduction band", "hydrogen_is": "H on metal", "hydrogen": [{"nearest_O_Å": 2.49, "its_metals": "Ga at 1.59 Å (4 O), Ga at 2.12 Å (4 O), Ga at 2.14 Å (5 O)", "Bader_charge_e": -0.48}], "trapped_electrons": {"of_the_highest_filled_level": "Ga with 4 O has 23% (and gains 0.36 e), Ga with 4 O has 14% (and gains 0.26 e)", "closest_of_those_metals": "Ga–Ga at 2.63 Å, against 2.89 in the perfect film"}, "from_the_chosen_site_Å": 0.25, "film's_change": {"furthest_move": "O by 0.61 Å", "move_over_0.5_Å": "1 O", "bonds_broken": "1 Ga–O", "bonds_made": "1 Ga–O"}, "trapped_electrons'_Kohn–Sham_level_eV": {"r²SCAN": -0.38, "HSE06": -0.98, "DD-PBE0": -2.09, "HISS": -1.59, "HSE06, relaxed": -1.06}, "formation_energy_eV": {"r²SCAN": 4.8, "HSE06": 4.75, "DD-PBE0": 4.89, "HISS": 5.22, "HSE06, relaxed": 4.75}}, {"charge": "−1", "starting_structures": "53, of which 23 gave electrons to the conduction band, 6 trapped their charge elsewhere in the film and 4 went to another place or bonding", "hydrogen_is": "H on metal", "hydrogen": [{"nearest_O_Å": 2.601, "its_metals": "Ga at 1.57 Å (4 O)", "Bader_charge_e": -0.46}], "trapped_electrons": {"of_the_highest_filled_level": "Ga with 3 O has 22% (and gains 0.61 e), Ga with 4 O has 18% (and gains 0.55 e)", "closest_of_those_metals": "Ga–Ga at 2.36 Å, against 2.89 in the perfect film"}, "from_the_chosen_site_Å": 0.39, "film's_change": {"furthest_move": "O by 0.72 Å", "move_over_0.5_Å": "3 O", "bonds_broken": "2 Ga–O", "bonds_made": "1 Ga–O"}, "atoms_within_3.5_Å_xyz": "H 0.00 0.00 0.00; Ga -0.30 -1.22 -0.93; Ga -0.88 1.28 1.62; Ga 1.47 -0.97 1.39; O 1.43 -2.15 -0.28; O 0.56 2.45 0.79; O -2.01 -0.47 -1.66; O -2.11 1.63 0.17; O 0.13 1.31 -2.34; O 0.61 0.62 2.62; Ga 0.54 2.60 -1.07; O -1.87 -0.41 2.14; O 0.61 -1.25 -2.62; O 2.93 0.09 0.73; Ga -0.48 -1.66 2.55; O -1.23 -2.86 -0.92; Ga -3.31 0.22 -0.41", "H's_wavenumbers_cm⁻¹": [1849, 876, 639], "trapped_electrons'_Kohn–Sham_level_eV": {"r²SCAN": -0.42, "HSE06": -1.1, "DD-PBE0": -2.21, "HISS": -1.7, "HSE06, relaxed": -1.17}, "formation_energy_eV": {"r²SCAN": 4.85, "HSE06": 4.49, "DD-PBE0": 4.09, "HISS": 4.53, "HSE06, relaxed": 4.46}, "of_which_the_images'_correction_in_r²SCAN_eV": 0.13, "to_add_for_a_free_energy_eV": {"for its O, against 0.2 bar of O₂": {"100 °C": -0.41}, "for its H, against 0.05 bar of H₂": {"100 °C": 0.32}, "note": "Those two gases can't be in equilibrium together. In H₂, water sets a far lower potential for O, which wasn't calculated."}}], "level_(+1/−1)_from_the_conduction_edge_eV": {"r²SCAN": 0.27, "HSE06": 0.02, "DD-PBE0": -0.49, "HISS": -0.34, "HSE06, relaxed": -0.01}, "stable_charge_at_the_conduction_edge,_before_any_hop": {"r²SCAN": "+1", "HSE06": "+1", "DD-PBE0": "−1", "HISS": "−1", "HSE06, relaxed": "−1"}, "those_methods_agree_on_it": false, "formation_energy_of_this_site's_vacancy_with_no_H,_before_any_settling_elsewhere,_by_charge_eV": {"+2": {"r²SCAN": 4.94, "HSE06": 5.23, "DD-PBE0": 6.4, "HISS": 6.32, "HSE06, relaxed": 5.28}, "0": {"r²SCAN": 4.23, "HSE06": 4.09, "DD-PBE0": 4.24, "HISS": 4.61, "HSE06, relaxed": 4.09}}, "energy_of_filling_it_from_H₂,_for_each_H,_with_electrons_at_the_conduction_edge_eV": {"from charge 0 to +1": {"r²SCAN": 0.08, "HSE06": 0.36, "DD-PBE0": 0.83, "HISS": 0.6, "HSE06, relaxed": 0.38}, "from charge +2 to +1": {"r²SCAN": -0.63, "HSE06": -0.79, "DD-PBE0": -1.32, "HISS": -1.12, "HSE06, relaxed": -0.81}}, "notes": ["At charge 0, in r²SCAN, the highest filled level lies over the conduction edge or within 0.6 eV of it, so in a larger cell the band may take its electrons."], "note_on_the_runs": "A run of rough relaxations has up to four, with the time of all and the steps of the longest.", "run_times": ["rough r²SCAN relaxations of a search, in our DFT code, 15 runs (180 atoms): 42 to 468 s each on 8 vCPUs (AMD EPYC).", "relaxations with a learned potential, and not DFT (180 atoms): 8 s on one shared H100.", "rough r²SCAN relaxations of a search, in our DFT code, 23 runs (180 atoms): 131 to 1,311 s each on 4 vCPUs (AMD EPYC, Intel Xeon).", "r²SCAN relaxation and single point, in our DFT code, 4 runs (180 atoms): 198 to 1,277 s each on 8 vCPUs (AMD EPYC, Intel Xeon).", "single points in HSE06, DD-PBE0, HISS, with the search for lower states, in our DFT code, 2 runs (180 atoms): 44 to 51 s each on one H200.", "HSE06 relaxation and single point, in our DFT code, 2 runs (180 atoms): 22 to 24 s each on one H200.", "r²SCAN force constants by finite differences, in our DFT code, 3 runs (180 atoms): 187 to 478 s each on 8 vCPUs (AMD EPYC, Intel Xeon).", "single points in HSE06, DD-PBE0, HISS, with the search for lower states, in our DFT code (180 atoms): 6,086 s on 16 vCPUs (Intel Xeon).", "HSE06 relaxation and single point, in our DFT code (180 atoms): 3,477 s on 16 vCPUs (Intel Xeon).", "single points in HSE06, DD-PBE0, HISS, with the search for lower states, in our DFT code (180 atoms): 55 s on one H100.", "HSE06 relaxation and single point, in our DFT code (180 atoms): 29 s on one H100.", "the molecule O₂ in each method, in our DFT code (2 atoms): 46 s on one H200.", "the molecule H₂ in each method, in our DFT code (2 atoms): 47 s on one H200.", "single points in r²SCAN, HSE06, DD-PBE0, HISS, with the search for lower states, in our DFT code (180 atoms): 117 s on one H200.", "single points in HSE06, with the search for lower states, in our DFT code (180 atoms): 40 s on one H200."]}